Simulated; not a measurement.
{"material": "amorphous SiO₂/largely crystalline HfO₂ with an oxide layer of 75% Li and 25% Sc", "family": "dipole layers between amorphous silica and largely crystalline hafnia", "design": {"dopant": "Li", "codopant": "Sc", "share": 25}, "added_cations_1e14_per_cm2": {"Li": 5.44, "Sc": 1.81}, "method": "Learned potentials made this structure. NEP89 quenched the two films, and PET-MAD relaxed them, and then, with every mass set to 25 u, melted the middle of the stack at 5000 K, held it at 3200 K for 4.5 ps, cooled it to 1400 K in 9 ps and then to 100 K, and relaxed it. r²SCAN at 500 eV (PAW, Γ point, dipole correction) then relaxed it for up to 12 steps, towards 0.12 eV/Å. Atoms tagged 0 stayed where the potentials put them, and those tagged 2 moved as one body. The undoped stacks' and crystalline oxides' values were calculated beforehand in the DFT code, with the same PAW files. A threshold shift is the vacuum step of a blank, which is the same stack with a layer of HfO₂, less this stack's.", "check_against_measurements": "This method missed its check: for six elements, differences between mean shifts were 0.32 V off, where 0.25 was allowed and predicting no change gives 0.44. That supports a large change's direction, and not its size. The other quantities are unchecked. No measured shift was compared for Li. Measured with Sc alone, in other stacks: −0.05 V for a whole film of its oxide, with fixed charge taken out (Adachi et al., ECS Transactions 11(4), 157, 2007).", "limits": "There is no silicon channel, gate metal or fixed charge, and the layer was put at the interface by hand. The potentials have no explicit long-range electrostatics. PET-MAD's energies favour large dipoles more than r²SCAN's do, so it probably exaggerates differences between layers. The slab's free faces can set its gap. The melt's height is fixed by an assumed volume for each oxide, which the added thickness mostly repeats.", "note": "This is one small glass. Its step scatters from glass to glass by 0.6 to 1.2 V, depending on the layer, so only the mean of many is a prediction. A state's shares are as the DFT code divides it among the atoms, and another division would give other shares.", "zero_of_the_shifts": "The blank only adds HfO₂ to HfO₂, which should shift nothing, yet its vacuum step lies 0.26 ± 0.05 V from that of the stack with no layer, for an unknown cause. So the zero of these shifts is unsure by about that much, and those from the blank were mostly more negative than the measured ones.", "threshold_shift_of_all_cells_V": {"mean": -0.676, "standard_error": 0.066, "cells": 127, "mean_from_the_stack_with_no_layer": -0.414}, "r2SCAN": {"vacuum_step_hafnia_less_silica_eV": -0.782, "slab_gap_eV": 4.008, "highest_filled_state_shares": {"Si": 0.05, "O": 0.93, "Hf": 0.0, "Li": 0.02, "Sc": 0.0}, "lowest_empty_state_shares": {"Si": 0.0, "O": 0.4, "Hf": 0.59, "Li": 0.0, "Sc": 0.0}, "threshold_shift_V": -1.084, "largest_force_left_eV_per_angstrom": 0.1, "dopants": {"Li": {"effective_coordination_number": 3.25, "oxygen_bond_angstrom": 1.961, "share_of_its_oxygens_on_Si": 0.5, "share_of_its_oxygens_on_Hf": 0.64}, "Sc": {"effective_coordination_number": 4.75, "oxygen_bond_angstrom": 2.075, "share_of_its_oxygens_on_Si": 0.67, "share_of_its_oxygens_on_Hf": 0.42}}, "Si_O_Si_bridges": 43, "oxygens_on_one_Si": 11, "O_O_bonds": 0}, "structure_from_the_learned_potentials": {"cell_angstrom": [10.5, 10.5, 28.0], "elements": "Si O O O O Si O Si O O O O O O O O Si O O O O Si Si O Si Si Si Si O O O O O O O O O Si O O O Si Si O O O Si O Si Si Si Si O O Si O O O O O O O Si Si O O Si Si O Si O O O O O O O Hf O O O O O O Hf Hf Hf Hf Hf Hf Hf O O Hf Hf Hf Hf Hf Hf Hf Hf Hf Hf O O O O O Hf O O O Hf O O Hf O O O O O O O O O O O O O Hf O O Hf O O O O O Hf O O O O O Li Li O O O Sc Li O Sc Li O O Li Li", "tags": "00000110011001011111111110001000100000011011111001110100100101001111111022111212111212111222212111111221221221112122111222122212221122221112211211111111111111", "positions_angstrom": [[9.438, 1.567, 7.473], [3.667, 6.087, 7.633], [10.252, 8.343, 5.853], [7.912, 2.169, 7.626], [0.241, 3.894, 8.754], [0.774, 9.338, 11.029], [6.746, 1.906, 14.036], [0.986, 3.529, 7.381], [6.335, 0.138, 7.388], [6.891, 5.882, 11.63], [3.638, 1.85, 10.56], [3.45, 8.221, 9.156], [4.907, 9.695, 5.496], [0.975, 2.216, 10.896], [9.073, 8.654, 8.352], [8.753, 1.932, 11.222], [1.684, 3.978, 13.584], [7.659, 4.055, 13.1], [1.137, 5.561, 10.566], [2.352, 0.654, 12.514], [2.567, 3.525, 14.975], [6.382, 7.165, 10.807], [6.212, 3.214, 13.33], [1.347, 8.91, 12.484], [10.354, 5.071, 9.854], [6.342, 1.71, 7.743], [2.511, 9.424, 8.566], [1.383, 8.343, 6.056], [3.931, 9.431, 13.4], [2.467, 2.821, 7.504], [5.47, 8.047, 7.436], [5.261, 2.635, 6.927], [5.093, 4.073, 14.183], [9.355, 0.16, 6.693], [1.267, 4.969, 6.707], [10.402, 2.577, 6.617], [9.43, 6.233, 9.093], [3.481, 10.419, 5.908], [10.253, 1.352, 8.867], [1.795, 9.96, 9.906], [5.478, 6.576, 9.58], [2.72, 5.62, 6.386], [2.393, 1.966, 11.62], [9.091, 4.563, 10.905], [6.023, 1.867, 9.384], [5.424, 8.139, 11.658], [2.343, 9.806, 13.616], [7.583, 8.795, 6.108], [6.082, 9.27, 6.572], [5.217, 1.671, 10.815], [5.312, 9.474, 12.588], [9.162, 7.707, 9.613], [2.229, 6.995, 5.622], [0.254, 3.317, 13.714], [9.071, 9.065, 6.764], [2.196, 9.582, 5.338], [3.946, 1.058, 16.766], [1.453, 8.596, 7.662], [3.56, 4.339, 5.72], [7.736, 7.956, 10.373], [3.37, 10.364, 7.548], [10.419, 8.073, 10.547], [4.518, 7.212, 8.445], [3.714, 2.834, 6.406], [3.617, 5.931, 15.626], [1.669, 5.58, 13.457], [3.952, 4.393, 15.325], [8.311, 5.279, 12.179], [1.881, 8.368, 14.682], [10.11, 1.468, 10.5], [2.651, 3.38, 12.407], [3.457, 1.497, 5.477], [0.369, 9.843, 20.636], [3.874, 2.069, 20.844], [2.132, 8.822, 19.111], [9.056, 0.36, 13.924], [7.483, 8.578, 16.835], [7.372, 0.597, 22.225], [5.649, 0.644, 18.715], [7.368, 9.843, 20.638], [5.45, 3.348, 19.031], [5.658, 5.846, 18.257], [2.221, 3.54, 19.053], [5.62, 7.004, 22.656], [7.345, 4.778, 18.567], [3.872, 0.595, 22.223], [9.115, 2.14, 17.311], [7.344, 9.872, 18.493], [2.3, 7.343, 16.391], [2.12, 8.434, 21.12], [9.121, 3.187, 21.14], [9.119, 4.561, 22.609], [2.122, 1.747, 22.66], [9.356, 7.562, 16.937], [5.621, 8.434, 21.12], [0.385, 9.988, 18.539], [1.938, 1.574, 16.435], [5.648, 2.021, 17.334], [7.806, 9.882, 15.056], [3.932, 4.784, 18.556], [3.807, 9.923, 18.463], [7.37, 5.853, 22.235], [3.87, 5.854, 22.234], [5.626, 8.698, 19.01], [9.12, 7.002, 22.656], [5.619, 9.808, 22.587], [0.264, 6.319, 15.832], [2.118, 4.561, 22.609], [5.622, 3.186, 21.141], [5.528, 0.252, 11.554], [9.219, 6.265, 13.01], [9.019, 0.61, 18.743], [0.37, 5.853, 22.233], [1.912, 0.313, 14.89], [3.868, 4.594, 20.655], [0.371, 0.597, 22.223], [7.324, 0.707, 16.693], [9.292, 8.45, 15.043], [8.983, 2.856, 15.507], [0.369, 4.595, 20.654], [5.62, 4.562, 22.609], [7.371, 4.595, 20.654], [0.052, 0.678, 16.734], [0.371, 2.072, 20.845], [9.123, 9.806, 22.588], [2.119, 7.003, 22.654], [2.05, 0.686, 18.279], [3.871, 7.317, 20.839], [0.37, 7.316, 20.837], [9.121, 8.432, 21.121], [8.982, 5.811, 17.925], [9.235, 3.465, 18.983], [2.122, 3.186, 21.14], [9.122, 1.746, 22.662], [7.37, 7.316, 20.837], [7.372, 2.071, 20.846], [0.557, 3.224, 17.043], [7.27, 3.308, 17.282], [0.587, 4.574, 18.502], [5.623, 1.746, 22.663], [2.122, 9.808, 22.589], [4.346, 3.724, 16.774], [9.137, 8.559, 18.878], [3.866, 9.842, 20.635], [7.632, 3.158, 10.451], [10.232, 4.243, 15.44], [0.601, 8.546, 17.111], [10.134, 10.466, 11.162], [5.758, 2.909, 11.757], [8.936, 2.326, 13.697], [0.324, 9.78, 15.396], [2.167, 5.878, 18.02], [0.304, 7.076, 13.926], [5.498, 7.606, 17.5], [3.762, 8.51, 17.03], [6.545, 9.421, 13.633], [8.434, 0.082, 12.083], [2.421, 5.668, 11.691]]}, "structure_after_r2SCAN": {"cell_angstrom": [10.5, 10.5, 28.0], "elements": "Si O O O O Si O Si O O O O O O O O Si O O O O Si Si O Si Si Si Si O O O O O O O O O Si O O O Si Si O O O Si O Si Si Si Si O O Si O O O O O O O Si Si O O Si Si O Si O O O O O O O Hf O O O O O O Hf Hf Hf Hf Hf Hf Hf O O Hf Hf Hf Hf Hf Hf Hf Hf Hf Hf O O O O O Hf O O O Hf O O Hf O O O O O O O O O O O O O Hf O O Hf O O O O O Hf O O O O O Li Li O O O Sc Li O Sc Li O O Li Li", "tags": "00000110011001011111111110001000100000011011111001110100100101001111111022111212111212111222212111111221221221112122111222122212221122221112211211111111111111", "positions_angstrom": [[9.438, 1.567, 7.473], [3.667, 6.087, 7.633], [10.252, 8.343, 5.853], [7.912, 2.169, 7.626], [0.241, 3.894, 8.754], [0.835, 9.346, 11.02], [6.922, 1.958, 14.095], [0.986, 3.529, 7.381], [6.335, 0.138, 7.388], [7.044, 5.861, 11.575], [3.781, 1.791, 10.476], [3.45, 8.221, 9.156], [4.907, 9.695, 5.496], [1.106, 2.187, 10.824], [9.073, 8.654, 8.352], [8.876, 1.972, 11.246], [1.948, 4.033, 13.432], [7.853, 4.056, 13.046], [1.256, 5.649, 10.407], [2.496, 0.641, 12.426], [2.84, 3.595, 14.819], [6.457, 7.13, 10.779], [6.417, 3.217, 13.285], [1.519, 8.911, 12.422], [10.431, 5.11, 9.818], [6.342, 1.71, 7.743], [2.511, 9.424, 8.566], [1.383, 8.343, 6.056], [4.194, 9.522, 13.351], [2.467, 2.821, 7.504], [5.47, 8.047, 7.436], [5.261, 2.635, 6.927], [5.328, 4.178, 14.029], [9.355, 0.16, 6.693], [1.267, 4.969, 6.707], [10.402, 2.577, 6.617], [9.43, 6.233, 9.093], [3.481, 10.419, 5.908], [10.253, 1.352, 8.867], [1.816, 9.997, 9.883], [5.505, 6.571, 9.568], [2.72, 5.62, 6.386], [2.535, 1.944, 11.524], [9.26, 4.569, 10.912], [6.116, 1.893, 9.362], [5.52, 8.09, 11.659], [2.59, 9.815, 13.539], [7.583, 8.795, 6.108], [6.082, 9.27, 6.572], [5.351, 1.652, 10.783], [5.546, 9.474, 12.509], [9.201, 7.715, 9.611], [2.229, 6.995, 5.622], [0.514, 3.387, 13.551], [9.071, 9.065, 6.764], [2.196, 9.582, 5.338], [4.336, 1.082, 16.61], [1.453, 8.596, 7.662], [3.56, 4.339, 5.72], [7.776, 7.975, 10.356], [3.37, 10.364, 7.548], [10.456, 8.093, 10.545], [4.518, 7.212, 8.445], [3.714, 2.834, 6.406], [3.915, 6.0, 15.488], [1.956, 5.628, 13.262], [4.216, 4.465, 15.184], [8.48, 5.31, 12.16], [2.196, 8.404, 14.565], [10.204, 1.471, 10.497], [2.861, 3.374, 12.248], [3.457, 1.497, 5.477], [0.799, 9.892, 20.451], [4.304, 2.118, 20.659], [2.564, 8.839, 18.903], [9.311, 0.432, 13.855], [7.835, 8.592, 16.688], [7.802, 0.646, 22.039], [6.058, 0.711, 18.533], [7.798, 9.892, 20.452], [5.844, 3.404, 18.839], [6.058, 5.897, 18.058], [2.638, 3.589, 18.864], [6.05, 7.053, 22.47], [7.73, 4.816, 18.392], [4.302, 0.645, 22.038], [9.52, 2.194, 17.17], [7.742, 9.924, 18.329], [2.675, 7.445, 16.304], [2.55, 8.484, 20.935], [9.551, 3.237, 20.955], [9.549, 4.611, 22.424], [2.552, 1.796, 22.475], [9.722, 7.599, 16.783], [6.051, 8.483, 20.935], [0.785, 10.043, 18.371], [2.328, 1.636, 16.316], [6.042, 2.061, 17.127], [8.1, 9.881, 14.933], [4.339, 4.846, 18.384], [4.227, 9.978, 18.273], [7.8, 5.903, 22.049], [4.3, 5.903, 22.049], [6.042, 8.749, 18.833], [9.55, 7.052, 22.47], [6.049, 9.857, 22.402], [0.609, 6.358, 15.689], [2.548, 4.611, 22.424], [6.052, 3.235, 20.956], [5.726, 0.217, 11.439], [9.404, 6.292, 12.979], [9.42, 0.657, 18.6], [0.8, 5.902, 22.048], [2.245, 0.357, 14.804], [4.299, 4.643, 20.47], [0.802, 0.646, 22.038], [7.726, 0.723, 16.543], [9.648, 8.513, 14.896], [9.337, 2.944, 15.39], [0.8, 4.644, 20.468], [6.05, 4.611, 22.423], [7.801, 4.645, 20.469], [0.452, 0.742, 16.613], [0.801, 2.121, 20.659], [9.554, 9.856, 22.403], [2.549, 7.052, 22.468], [2.456, 0.73, 18.143], [4.301, 7.366, 20.653], [0.8, 7.366, 20.651], [9.551, 8.482, 20.935], [9.351, 5.851, 17.752], [9.655, 3.52, 18.816], [2.553, 3.235, 20.955], [9.552, 1.795, 22.477], [7.8, 7.366, 20.652], [7.803, 2.121, 20.66], [0.955, 3.278, 16.876], [7.667, 3.33, 17.142], [1.003, 4.626, 18.331], [6.054, 1.795, 22.477], [2.552, 9.858, 22.403], [4.666, 3.761, 16.599], [9.539, 8.603, 18.703], [4.296, 9.891, 20.45], [7.754, 3.19, 10.452], [10.572, 4.33, 15.311], [0.965, 8.599, 16.951], [10.209, 10.48, 11.182], [5.93, 2.855, 11.738], [9.202, 2.393, 13.602], [0.616, 9.868, 15.273], [2.558, 5.944, 17.878], [0.595, 7.121, 13.794], [5.95, 7.666, 17.3], [4.202, 8.58, 16.821], [6.866, 9.465, 13.444], [8.488, 0.113, 12.084], [2.605, 5.657, 11.469]]}, "run_times": ["melt and quench of 2 cells with the learned potential PET-MAD, 64 runs (158 atoms): 2,094 to 6,253 s each on 4 vCPUs (AMD EPYC, Intel Xeon).", "r²SCAN relaxation, 127 runs (158 atoms): 86 to 1,004 s each on 16 vCPUs (AMD EPYC, Intel Xeon).", "HSE06 single point, 4 runs (158 atoms): 359 to 595 s each on 16 vCPUs (AMD EPYC, Intel Xeon)."]}